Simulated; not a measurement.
{"formula": "CrRhIr2", "space_group": "Ama2", "property": "altermagnetism and spin splitting", "method": {"name": "r²SCAN", "program": "dft", "known_error": "Its classing of a given order agreed with a second analysis for all 137 antiferromagnets in our tests, so it is as sure as the calculated order and structure."}, "notes": ["In the calculated order, spins are opposed in half of the Cr–Cr pairs at 3.79 Å and in half at 3.81 Å. The real crystal's pattern can be another.", "The values leave out spin–orbit coupling.", "The remaining notes are on the crystal's structure and ground state.", "r²SCAN puts the magnetic metals Cr, Fe and Co too low in energy beside many of their compounds, so one that has been made can seem unstable, most of all where that element is among its competing phases.", "A non-collinear magnetic order, of which none was calculated, may be lower.", "r²SCAN can give a metal moments that are too large, or that the real one lacks, and can choose the wrong order."], "caution": "The crystal's structure or ground state is in some doubt; see the notes after the results.", "structure": {"cell": {"a": 4.305, "b": 9.38, "c": 5.403}, "sites": [["Cr", "4b", 0.25, 0.1675, 0], ["Rh", "4b", 0.25, 0.4164, 0.2524], ["Ir", "4b", 0.25, 0.1685, 0.5008], ["Ir", "4b", 0.25, 0.4156, 0.7469]], "relaxed_in": "r²SCAN", "starting_structure": "a calculated one from the Open Quantum Materials Database"}, "values": {"is_altermagnet": false, "largest_spin_moment_within_a_sphere_μB": 2.22, "best_other_order_less_best_altermagnet_meV_per_magnetic_atom": -26}, "ground_state": {"method": "r²SCAN", "program": "dft", "energy_above_hull_meV_per_atom": 34, "magnetic_order": "antiferromagnetic", "kind_of_order_is_decided_in_this_method": false}, "notes_on_the_results": {"notes": ["It isn't an altermagnet, since a translation takes one spin's atoms to the other's, which makes the two spins' bands the same at every k-point. Of the orders that were searched, the best altermagnet lies 26 meV per Cr higher. That compares the best order of each sort on the structure and k-points of the search's rougher runs, and so leaves out what each gains by relaxing.", "The remaining notes are on the crystal's structure and ground state.", "The magnetic order is undecided, since the lowest states are too close to rank with confidence.", "In its magnetic order, a distortion shifts atoms by up to 0.02 Å, which is averaged out in the structure that is given."]}}